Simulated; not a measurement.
{"formula": "La2AgBi4", "space_group": "P-4m2", "property": "relaxed structure and formation energy", "method": {"name": "r²SCAN+rVV10", "program": "our DFT code"}, "notes": ["A learned potential took the relaxation's first steps, and DFT finished it. No distortion of lower symmetry was looked for, except any that an order of spins or orbitals brings, so the crystal may be unstable against one.", "The values with spin–orbit coupling rest on a further run, with no atom moved. All the others leave it out. In our tests on six compounds, our DFT code and VASP differed by 0.01 eV per atom on average in the coupling's effect on the formation energy.", "The hull is built from a list of measured and predicted phases of these elements, in the same method. Most of those were relaxed by a learned potential and then loosely by DFT, which in a few left the potential's cell as it was.", "In our tests the cohesive energies of 22 transition metals missed by 0.4 eV per atom on average, and a compound carries its elements' errors in proportion.", "Without spin–orbit coupling, which lowers free atoms of Tl, Pb, Bi and Po, the cohesive energy is too high.", "A label such as Bi1 counts that element's sites, in the structure's order.", "The formation energy is relative to double hcp La, fcc Ag and rhombohedral Bi.", "Our list of phases has no other structure of this formula, so none was compared."], "structure": {"cell": {"a": 4.637, "c": 10.032}, "sites": [["La", "2g", 0, 0.5, 0.2356], ["Ag", "1a", 0, 0, 0], ["Bi", "1c", 0.5, 0.5, 0.5], ["Bi", "1d", 0, 0, 0.5], ["Bi", "2g", 0, 0.5, 0.8403]], "relaxed_in": "r²SCAN+rVV10", "before_relaxation": {"source": "a calculated one from the Alexandria database", "space_group": "P-4m2", "cell": {"a": 4.701, "c": 10.005}, "sites": [["La", "2g", 0, 0.5, 0.2355], ["Ag", "1a", 0, 0, 0], ["Bi", "1c", 0.5, 0.5, 0.5], ["Bi", "1d", 0, 0, 0.5], ["Bi", "2g", 0, 0.5, 0.8334]]}}, "values": {"formation_energy_eV_per_atom": -0.727, "energy_above_hull_meV_per_atom": 53, "cohesive_energy_eV_per_atom": 3.84, "band_gap_eV": 0.0, "states_at_fermi_level_per_eV_per_atom": null, "unenhanced_sommerfeld_coefficient_mJ_per_K2_per_mol_of_atoms": null, "density_g_per_cm3": 9.4, "volume_Å3_per_atom": 30.82, "magnetic_order": "none", "formation_energy_with_spin_orbit_eV_per_atom": -0.739, "band_gap_with_spin_orbit_eV": 0.0, "states_at_fermi_level_with_spin_orbit_per_eV_per_atom": null, "dimensions_of_bonding": 3, "is_polar": false, "nearest_neighbours_Å": {"Ag–Bi": 2.82, "Bi–Bi": 3.28, "La–Ag": 3.31}, "neighbours": {"La": "2 Ag at 3.31 Å and 9 Bi (4 at 3.37, 4 at 3.52 and 1 at 3.97 Å)", "Ag": "4 Bi at 2.82 Å and 4 La at 3.31 Å", "Bi1": "4 Bi at 3.28 Å and 4 La at 3.52 Å", "Bi2": "4 Bi at 3.28 Å and 4 La at 3.52 Å", "Bi3": "2 Ag at 2.82 Å (111° apart) and 5 La (4 at 3.37 and 1 at 3.97 Å)"}, "lowest_mixture_of_other_formulas": [{"formula": "LaAgBi2", "space_group": "P4/nmm", "share_of_atoms": 0.571, "formation_energy_eV_per_atom": -0.699, "structure_is_by_analogy": true}, {"formula": "LaBi2", "space_group": "C2/m", "share_of_atoms": 0.429, "formation_energy_eV_per_atom": -0.887, "structure_is_from": "our own calculations"}], "energy_above_that_mixture_meV_per_atom": 53}, "notes_on_the_results": {"notes": ["No lower state came from starting with parallel spins.", "No value is given for the states at the Fermi level or the Sommerfeld coefficient, since the k-mesh may be too coarse for them."], "on_the_method": {"known_error": "On compounds with a large volume per atom in our tests, it missed measured formation enthalpies by 0.06 eV per atom and volumes by 1.7% on average. Its competing phases and elements may have used any of our builds. Put on one zero, their energies agreed within 0.13 meV per atom in nine of ten, but about one magnetic run in fifty ended in another state."}}, "run_times": {"relaxation_and_ground_state": ["The learned potential PET-MAD, first guess at the structure, which DFT may not use (7 atoms): 12 s on 4 vCPUs (AMD EPYC).", "Our DFT code, r²SCAN+rVV10 single point, 5 runs (7 atoms): from 10 s (144 k-points, light settings) to 21 s (432 k-points) on 4 vCPUs (AMD EPYC), summing to 77 s.", "Our DFT code, r²SCAN+rVV10 relaxation, 2 runs (7 atoms): 13 s (192 k-points, 6 steps) and 15 s (432 k-points, 4 steps) on 16 vCPUs (AMD EPYC).", "Our DFT code, r²SCAN+rVV10 single point with band energies (7 atoms, 196 k-points, bands at 121 k-points): 16 s on 16 vCPUs (AMD EPYC).", "Our DFT code, r²SCAN+rVV10 single point with density of states (7 atoms, 147 k-points, 1,176-point k-mesh for the density of states): 10 s on 16 vCPUs (AMD EPYC).", "Our DFT code, r²SCAN+rVV10+SOC single point with density of states (7 atoms, 147 k-points, 1,176-point k-mesh for the density of states): 34 s on 16 vCPUs (AMD EPYC).", "Together these used 29 vCPU-minutes."]}}